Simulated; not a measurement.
{"formula": "Dy", "space_group": "P6_3/mmc", "property": "surface energy and work function", "of": {"face": "(0 0 0 1)", "termination": "Dy, with Dy at 2.88 Å beneath it as cut"}, "method": {"name": "r²SCAN on a slab", "program": "our DFT code", "known_error": "In our r²SCAN tests on four faces of Fe and Ni, work functions were 0.25 to 1.0 eV too low, and Fe's mean surface energy matched measurement; other magnets' are untested."}, "notes": ["The slab was started in the crystal's magnetic order, and no other was tried at the face.", "The surface stress is rough: in our test on one face of a metal, it went from 0.8 to 1.9 N/m with the mesh and the thickness.", "The moments are sizes, for each element's outermost atoms, however deep those lie. Each is within a sphere whose radius is about 0.4 of its atom's shortest bond, so a change in that bond at the face changes the value by that alone.", "The cut breaks 26.7 Dy–Dy (3.55 Å) bonds per nm², for the two new faces together.", "The slab is bare and stoichiometric. A learned potential (PET-OMat) chose its cut and starting positions, from which r²SCAN relaxed it. A reconstruction may have been missed, and no other thickness was tried.", "The remaining notes are on the crystal's structure and ground state.", "Dy is calculated as trivalent, with its 4f electrons held in the core, so their moment and levels are left out. Its PAW file is pslibrary's, regenerated with an added f projector that was set by agreement with VASP."], "caution": "Some of these results are doubtful; see the notes after them.", "values": {"surface_energy_J_per_m2": 1.01, "work_function_eV": 3.57, "tensile_surface_stress_averaged_over_directions_N_per_m": 0.9, "outer_atoms_move_out_from_slab_middle_A": {"Dy": -0.08}, "moment_within_spheres_of_topmost_atoms_μB": {"Dy": 0.18}, "their_moment_within_spheres_in_the_crystal_μB": {"Dy": 0.35}}, "measured": ["Measured on Dy (A3 (hcp), P63/mmc): work function 3.09 eV (thermionic).", "Measured on Dy (P63/mmc): work function 3.1 eV."], "structure": {"cell": {"a": 3.601, "c": 5.751}, "sites": [["Dy", "2c", "1/3", "2/3", 0.25]], "relaxed_in": "r²SCAN", "starting_structure": "a measured one from the Crystallography Open Database", "slab": {"atoms": 6, "thickness_A": 17.3, "surface_cell": {"a": 3.6, "b": 3.6, "gamma": 120.0}}}, "ground_state": {"method": "r²SCAN", "program": "our DFT code", "energy_above_hull_meV_per_atom": 0, "magnetic_order_without_4f_moments": "ferromagnetic", "kind_of_order_is_decided_in_this_method": false}, "notes_on_the_results": {"notes": ["Those differ slightly, which adds to the error of any difference between the runs, and can by itself fail a check.", "The remaining notes are on the crystal's structure and ground state.", "The magnetic order is undecided, since the lowest states are too close to rank with confidence. DFT often gives a metal weak moments, outside its 4f shells, that the real one lacks, so this one's may not be real. In the real crystal, ordered 4f spins can induce such weak moments, and set their order."]}, "run_times": {"this_property": ["The learned potential PET-OMat, first guess at the structure, which DFT may not use (2 atoms): 12 s on 4 vCPUs (AMD EPYC).", "The learned potential PET-OMat, screening and relaxations of candidate slabs, 3 runs (at most 96 atoms): from 15 s (1 face) to 48 s (12 faces) on 16 vCPUs, summing to 80 s.", "Our DFT code, r²SCAN relaxation in a fixed cell, 4 runs (spin-polarised, cell with vacuum): from 15 s (6 atoms, 100 k-points, 3 steps) to 1.7 min (12 atoms, 60 k-points, 4 steps) on 16 vCPUs, summing to 3.0 min.", "Our DFT code, r²SCAN single point (6 atoms, 225 k-points, spin-polarised, cell with vacuum): 70 s on 4 vCPUs (Intel Xeon).", "Our DFT code, r²SCAN single point (12 atoms, 120 k-points, spin-polarised, cell with vacuum): 3.7 min on 16 vCPUs (AMD EPYC).", "Our DFT code, r²SCAN single point, 3 runs (2 atoms, spin-polarised): from 29 s (2,700 k-points) to 3.3 min (2,880 k-points) on 4 vCPUs (Intel Xeon), summing to 6.0 min.", "Our DFT code, r²SCAN single point (10 atoms, 150 k-points, spin-polarised, cell with vacuum): 83 s on 16 vCPUs (AMD EPYC).", "Together these used 3.0 vCPU-hours.", "These runs were for 3 cuts of its faces together."]}}